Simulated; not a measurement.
{"series": "Core levels after a step on amorphous InGaZnO₄ with 6.9 OH per nm²: first InL₃ binds at O–H and loses L as HL; and in this step H₂O replaces the grafted group's L with OH, releasing HL", "what_changes": "the ligand L", "about": "These values are gathered from the members' own records, and the series may have further members that aren't given here. A pair of members is compared in the methods that have both. The methods disagree on it if two put it in opposite orders, each by more than any stated margin, and it's otherwise too close to tell if one is within that margin. Signs are counted likewise. A percentage is null where the mean size is within the margin. Agreement between methods doesn't show that they're right.", "quantities": [{"quantity": "In 3d5/2 binding energy from the clean face's vacuum level, in eV", "methods_and_checks": ["Plane-wave PAW DFT in VASP 6.6.1, as the difference of total energies with and without a core hole, corrected on a surface for the hole's periodic images. Each functional takes the same structure, which r²SCAN+rVV10 in our DFT code relaxed, mostly from a learned potential's proposal. Each element's binding energies are tied to one measured line, so the functionals' agreement on their size shows little, and it's their changes between members that test them. The runs have a frozen core, and on our test molecules r²SCAN's 2p shifts of Al, Si, P and S were on average 6 to 7% larger than all-electron PySCF's, by up to 0.6 eV, and some metals' were off by as large a share or more. A small shift whose initial- and final-state parts nearly cancel can be off by a larger one. A member with unlike atoms of an element gives the sort that its note names. Unless the quantity names an element, that atom can be of another element from one member to the next, as the one that binds comes first. Outside metals each face has its own zero, its vacuum level, so a change of binding energy between faces includes that of their potentials, and spectra wouldn't show it as it stands. Members can differ in their site and coverage, and their own records have the known errors."], "members": [{"member": "Cl", "note": "3d5/2 of In in ClHInO, bonded to O and Cl, and to 3 O of the surface; its sort is unchecked against measurements", "r²SCAN": 449.9, "HSE06": 449.99, "PBEsol": 449.73}, {"member": "NMe₂", "note": "3d5/2 of In in C2H7InNO, bonded to O and N, and to 2 O of the surface; its sort is unchecked against measurements", "r²SCAN": 449.89, "HSE06": 450.02, "PBEsol": 449.74}, {"member": "acac", "note": "3d5/2 of In in C5H8InO3, bonded to 3 O, and to 3 O of the surface; its own record has a doubt; its sort is unchecked against measurements", "r²SCAN": 449.19, "HSE06": 449.27, "PBEsol": 449.06}], "agreement": {"margin": 0.1, "all methods": {"on_each_member's_sign": {"agree": 3, "disagree": 0}, "on_each_pair's_order": {"agree": 2, "disagree": 0, "too_close_to_tell": 1}}, "HSE06 against r²SCAN": {"on_each_member's_sign": {"agree": 3, "disagree": 0}, "on_each_pair's_order": {"agree": 2, "disagree": 0, "too_close_to_tell": 1}, "mean_difference": 0.1, "mean_absolute_difference_as_percent_of_the_mean_size": 0.0, "mean_absolute_difference_in_changes_between_members_as_percent_of_their_mean_size": 7.0}, "PBEsol against r²SCAN": {"on_each_member's_sign": {"agree": 3, "disagree": 0}, "on_each_pair's_order": {"agree": 2, "disagree": 0, "too_close_to_tell": 1}, "mean_difference": -0.15, "mean_absolute_difference_as_percent_of_the_mean_size": 0.0, "mean_absolute_difference_in_changes_between_members_as_percent_of_their_mean_size": 5.6}}}, {"quantity": "O 1s binding energy from the clean face's vacuum level, in eV", "methods_and_checks": ["Plane-wave PAW DFT in VASP 6.6.1, as the difference of total energies with and without a core hole, corrected on a surface for the hole's periodic images. Each functional takes the same structure, which r²SCAN+rVV10 in our DFT code relaxed, mostly from a learned potential's proposal. Each element's binding energies are tied to one measured line, so the functionals' agreement on their size shows little, and it's their changes between members that test them. The runs have a frozen core, and on our test molecules r²SCAN's 2p shifts of Al, Si, P and S were on average 6 to 7% larger than all-electron PySCF's, by up to 0.6 eV, and some metals' were off by as large a share or more. A small shift whose initial- and final-state parts nearly cancel can be off by a larger one. A member with unlike atoms of an element gives the sort that its note names. Unless the quantity names an element, that atom can be of another element from one member to the next, as the one that binds comes first. Outside metals each face has its own zero, its vacuum level, so a change of binding energy between faces includes that of their potentials, and spectra wouldn't show it as it stands. Members can differ in their site and coverage, and their own records have the known errors."], "members": [{"member": "Cl", "note": "1s of O in ClHInO, bonded to H and In, and to Ga of the surface; its sort is unchecked against measurements", "r²SCAN": 535.82, "HSE06": 535.81, "PBEsol": 535.82}, {"member": "NMe₂", "note": "1s of O in C2H7InNO, bonded to H and In; its sort is unchecked against measurements", "r²SCAN": 536.3, "HSE06": 536.34, "PBEsol": 536.27}, {"member": "acac", "note": "1s of O in C5H8InO3, bonded to H and In, and to In of the surface; its own record has a doubt; its sort is unchecked against measurements", "r²SCAN": 535.53, "HSE06": 535.53, "PBEsol": 535.54}], "agreement": {"margin": 0.1, "all methods": {"on_each_member's_sign": {"agree": 3, "disagree": 0}, "on_each_pair's_order": {"agree": 3, "disagree": 0}}, "HSE06 against r²SCAN": {"on_each_member's_sign": {"agree": 3, "disagree": 0}, "on_each_pair's_order": {"agree": 3, "disagree": 0}, "mean_difference": 0.01, "mean_absolute_difference_as_percent_of_the_mean_size": 0.0, "mean_absolute_difference_in_changes_between_members_as_percent_of_their_mean_size": 6.5}, "PBEsol against r²SCAN": {"on_each_member's_sign": {"agree": 3, "disagree": 0}, "on_each_pair's_order": {"agree": 3, "disagree": 0}, "mean_difference": -0.00667, "mean_absolute_difference_as_percent_of_the_mean_size": 0.0, "mean_absolute_difference_in_changes_between_members_as_percent_of_their_mean_size": 5.2}}}, {"quantity": "shift from the substrate's own line, of a surface atom that the species has changed, in eV", "methods_and_checks": ["Plane-wave PAW DFT in VASP 6.6.1, as the difference of total energies with and without a core hole, corrected on a surface for the hole's periodic images. Each functional takes the same structure, which r²SCAN+rVV10 in our DFT code relaxed, mostly from a learned potential's proposal. Each element's binding energies are tied to one measured line, so the functionals' agreement on their size shows little, and it's their changes between members that test them. The runs have a frozen core, and on our test molecules r²SCAN's 2p shifts of Al, Si, P and S were on average 6 to 7% larger than all-electron PySCF's, by up to 0.6 eV, and some metals' were off by as large a share or more. A small shift whose initial- and final-state parts nearly cancel can be off by a larger one. A member with unlike atoms of an element gives the sort that its note names. Unless the quantity names an element, that atom can be of another element from one member to the next, as the one that binds comes first. Outside metals each face has its own zero, its vacuum level, so a change of binding energy between faces includes that of their potentials, and spectra wouldn't show it as it stands. Members can differ in their site and coverage, and their own records have the known errors."], "members": [{"member": "Cl", "note": "2p3/2 of surface Ga bonded to 4 O, and to O of the species; its sort is unchecked against measurements", "r²SCAN": 0.01, "HSE06": 0.03, "PBEsol": 0.06}, {"member": "NMe₂", "note": "1s of surface O bonded to Ga, and to In of the species; its sort is unchecked against measurements", "r²SCAN": 0.02, "HSE06": 0.05, "PBEsol": 0.05}, {"member": "acac", "note": "3d5/2 of surface In bonded to 4 O, and to O of the species; its own record has a doubt; its sort is unchecked against measurements", "r²SCAN": 0.05, "HSE06": 0.05, "PBEsol": 0.12}], "agreement": {"margin": 0.1, "all methods": {"on_each_member's_sign": {"agree": 0, "disagree": 0, "too_close_to_tell": 3}, "on_each_pair's_order": {"agree": 0, "disagree": 0, "too_close_to_tell": 3}}, "HSE06 against r²SCAN": {"on_each_member's_sign": {"agree": 0, "disagree": 0, "too_close_to_tell": 3}, "on_each_pair's_order": {"agree": 0, "disagree": 0, "too_close_to_tell": 3}, "mean_difference": 0.0167, "mean_absolute_difference_as_percent_of_the_mean_size": null, "mean_absolute_difference_in_changes_between_members_as_percent_of_their_mean_size": null}, "PBEsol against r²SCAN": {"on_each_member's_sign": {"agree": 0, "disagree": 0, "too_close_to_tell": 3}, "on_each_pair's_order": {"agree": 0, "disagree": 0, "too_close_to_tell": 3}, "mean_difference": 0.05, "mean_absolute_difference_as_percent_of_the_mean_size": null, "mean_absolute_difference_in_changes_between_members_as_percent_of_their_mean_size": null}}}, {"quantity": "C 1s binding energy from the clean face's vacuum level, in eV", "methods_and_checks": ["Plane-wave PAW DFT in VASP 6.6.1, as the difference of total energies with and without a core hole, corrected on a surface for the hole's periodic images. Each functional takes the same structure, which r²SCAN+rVV10 in our DFT code relaxed, mostly from a learned potential's proposal. Each element's binding energies are tied to one measured line, so the functionals' agreement on their size shows little, and it's their changes between members that test them. The runs have a frozen core, and on our test molecules r²SCAN's 2p shifts of Al, Si, P and S were on average 6 to 7% larger than all-electron PySCF's, by up to 0.6 eV, and some metals' were off by as large a share or more. A small shift whose initial- and final-state parts nearly cancel can be off by a larger one. A member with unlike atoms of an element gives the sort that its note names. Unless the quantity names an element, that atom can be of another element from one member to the next, as the one that binds comes first. Outside metals each face has its own zero, its vacuum level, so a change of binding energy between faces includes that of their potentials, and spectra wouldn't show it as it stands. Members can differ in their site and coverage, and their own records have the known errors."], "members": [{"member": "NMe₂", "note": "1s of C in C2H7InNO, bonded to 3 H and N; its sort is unchecked against measurements", "r²SCAN": 290.75, "HSE06": 290.83, "PBEsol": 290.67}, {"member": "acac", "note": "1s of C in C5H8InO3, bonded to O and 2 C; its own record has a doubt; its sort is unchecked against measurements", "r²SCAN": 291.58, "HSE06": 291.81, "PBEsol": 291.49}], "agreement": {"margin": 0.1, "all methods": {"on_each_member's_sign": {"agree": 2, "disagree": 0}, "on_each_pair's_order": {"agree": 1, "disagree": 0}}, "HSE06 against r²SCAN": {"on_each_member's_sign": {"agree": 2, "disagree": 0}, "on_each_pair's_order": {"agree": 1, "disagree": 0}, "mean_difference": 0.155, "mean_absolute_difference_as_percent_of_the_mean_size": 0.1, "mean_absolute_difference_in_changes_between_members_as_percent_of_their_mean_size": 18.1}, "PBEsol against r²SCAN": {"on_each_member's_sign": {"agree": 2, "disagree": 0}, "on_each_pair's_order": {"agree": 1, "disagree": 0}, "mean_difference": -0.085, "mean_absolute_difference_as_percent_of_the_mean_size": 0.0, "mean_absolute_difference_in_changes_between_members_as_percent_of_their_mean_size": 1.2}}}]}